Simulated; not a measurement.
{"formula": "Y2PtAu3Ga4", "space_group": "P-4m2", "property": "electric field gradients and quadrupole couplings", "method": {"name": "r²SCAN", "program": "dft", "known_error": "These runs use's own PAW data, which differ from the ground state's."}, "notes": ["The gradients are for atoms at rest. Vzz is the tensor's principal value of largest size. A coupling is the size of eQVzz/h, for the isotope's tabulated quadrupole moment Q (Stone, IAEA, INDC(NDS)-0833, 2021). A site's number counts its element's sites in the structure's order.", "Spin–orbit coupling is left out, which can move the gradients at and beside Pt and Au. In our tests it moved some heavy elements' by next to nothing, and Bi's in Bi₂Se₃ by over half.", "We haven't compared a gradient at Pt with measurement, so the known error doesn't cover it."], "caution": "Some of these results are doubtful; see the notes after them.", "values": {"sites": {"Y": {"Vzz_1e21_V_per_m2": 2.67, "asymmetry": 0.28}, "Pt": {"Vzz_1e21_V_per_m2": -5.67, "asymmetry": 0.0}, "Au1": {"Vzz_1e21_V_per_m2": 1.69, "asymmetry": 0.0, "Vzz_axis": "along c", "isotope": "197Au", "quadrupole_coupling_size_MHz": 22.4, "highest_NQR_line_MHz": 11.2}, "Au2": {"Vzz_1e21_V_per_m2": -1.08, "asymmetry": 0.03, "Vzz_axis": "at right angles to c", "isotope": "197Au", "quadrupole_coupling_size_MHz": 14.3, "highest_NQR_line_MHz": 7.14}, "Ga1": {"Vzz_1e21_V_per_m2": -3.16, "asymmetry": 0.0, "isotope": "69Ga", "quadrupole_coupling_size_MHz": 13.1, "highest_NQR_line_MHz": 6.54}, "Ga2": {"Vzz_1e21_V_per_m2": -3.22, "asymmetry": 0.0, "isotope": "69Ga", "quadrupole_coupling_size_MHz": 13.3, "highest_NQR_line_MHz": 6.65}, "Ga3": {"Vzz_1e21_V_per_m2": 2.13, "asymmetry": 0.14, "isotope": "69Ga", "quadrupole_coupling_size_MHz": 8.82, "highest_NQR_line_MHz": 4.42}}}, "structure": {"cell": {"a": 4.253, "c": 10.646}, "sites": [["Y", "2g", 0, 0.5, 0.2445], ["Pt", "1a", 0, 0, 0], ["Au", "1b", 0.5, 0.5, 0], ["Au", "2g", 0, 0.5, 0.6386], ["Ga", "1c", 0.5, 0.5, 0.5], ["Ga", "1d", 0, 0, 0.5], ["Ga", "2g", 0, 0.5, 0.8704]], "relaxed_in": "r²SCAN", "starting_structure": "a calculated one from the Alexandria database"}, "ground_state": {"method": "r²SCAN", "program": "dft", "energy_above_hull_meV_per_atom": 33, "magnetic_order": "none"}, "notes_on_the_results": {"notes": ["At Au1, a coarser mesh of k-points changes the gradient by 10%.", "At Au2, a coarser mesh of k-points changes the gradient by 13%.", "By Löwdin's projections in the DFT code, Au1's d orbitals hold 9.57 electrons, and dxy + dx²−y² − (dxz + dyz)/2 − dz² is +0.01, with z along the axis of Vzz; Au2's d orbitals hold 9.53 electrons, and dxy + dx²−y² − (dxz + dyz)/2 − dz² is 0.00, with z along the axis of Vzz. These counts move charge from anions to cations, so they compare only between sites with like neighbours, and to about 0.03 electron. A positive imbalance makes Vzz more positive, but uneven p orbitals, which aren't counted, often outweigh it.", "The gradient at Pt is what is left of large parts that cancel.", "The gradient at Au1 and Au2 is less sure than the known error says. Those of linear gold(I) were 11 to 38% too small, and those of square-planar gold(III) up to 1.9 mm/s off, most of all where the measured one is near zero.", "At Y, Pt, Ga1, Ga2 and Ga3, a coarser mesh of k-points may change the gradient by up to a quarter, or by 0.04 × 10²¹ V/m² where it is small."]}, "run_times": {"this_property": ["r²SCAN single point with electric field gradients (10 atoms, 2,000 k-points): 2.1 min on 4 vCPUs (Intel Xeon).", "r²SCAN single point with electric field gradients on a coarser k-mesh as a check (10 atoms, 968 k-points): 88 s on 4 vCPUs (Intel Xeon).", "r²SCAN single point (10 atoms, 432 k-points): 34 s on 4 vCPUs (AMD EPYC).", "Together these used 17 vCPU-minutes."]}}